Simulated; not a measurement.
{"formula": "K2ZrTeO6", "space_group": "Fm-3m", "property": "relaxed structure and formation energy", "method": {"name": "r²SCAN", "program": "dft", "known_error": "On oxides and halides in our tests, it missed measured formation enthalpies by 0.07 eV per atom and volumes by 1% on average. Its competing phases and elements may have used any of our builds. Put on one zero, their energies agreed within 0.13 meV per atom in nine of ten, but about one magnetic run in fifty ended in another state."}, "notes": ["A learned potential took the relaxation's first steps, and DFT finished it. No distortion of lower symmetry was looked for, except any that an order of spins or orbitals brings, so the crystal may be unstable against one.", "The values with spin–orbit coupling rest on a further run, with no atom moved. All the others leave it out.", "The hull is built from a list of measured and predicted phases of these elements, in the same method. Most of those were relaxed by a learned potential and then loosely by DFT, which in a few left the potential's cell as it was.", "In our tests the cohesive energies of 22 transition metals missed by 0.4 eV per atom on average, and a compound carries its elements' errors in proportion.", "Our list of phases has no other structure of this formula, so none was compared.", "The gap in r²SCAN is typically 20 to 30% too narrow, by our tests."], "structure": {"cell": {"a": 8.041}, "sites": [["K", "8c", 0.25, 0.25, 0.25], ["Zr", "4a", 0, 0, 0], ["Te", "4b", 0.5, 0.5, 0.5], ["O", "24e", 0.2603, 0, 0]], "relaxed_in": "r²SCAN", "before_relaxation": {"source": "a calculated one from the Open Quantum Materials Database", "space_group": "Fm-3m", "cell": {"a": 8.084}, "sites": [["K", "8c", 0.25, 0.25, 0.25], ["Zr", "4a", 0, 0, 0], ["Te", "4b", 0.5, 0.5, 0.5], ["O", "24e", 0.2601, 0, 0]]}}, "values": {"formation_energy_eV_per_atom": -2.271, "energy_above_hull_meV_per_atom": 0, "cohesive_energy_eV_per_atom": 4.94, "band_gap_eV": 3.06, "gap_is_direct": false, "least_direct_gap_eV": 3.09, "density_g_per_cm3": 5.02, "volume_Å3_per_atom": 13.0, "magnetic_order": "none", "formation_energy_with_spin_orbit_eV_per_atom": -2.263, "band_gap_with_spin_orbit_eV": 3.06, "least_direct_gap_with_spin_orbit_eV": 3.1, "dimensions_of_bonding": 3, "is_polar": false, "nearest_neighbours_Å": {"Te–O": 1.93, "Zr–O": 2.09, "K–O": 2.84}, "neighbours": {"K": "12 O at 2.84 Å [KO₁₂ cuboctahedron]", "Zr": "6 O at 2.09 Å [ZrO₆ octahedron]", "Te": "6 O at 1.93 Å [TeO₆ octahedron]", "O": "1 Te at 1.93 Å, 1 Zr at 2.09 Å (Te–O–Zr 180°) and 4 K at 2.84 Å"}, "shortest_distances_of_other_pairs_Å": {"K–Zr": 3.48}, "lowest_mixture_of_other_formulas": [{"formula": "K2TeO4", "space_group": "C2/c", "share_of_atoms": 0.7, "formation_energy_eV_per_atom": -1.558, "structure_is_from": "our own calculations"}, {"formula": "ZrO2", "space_group": "P2_1/c", "share_of_atoms": 0.3, "formation_energy_eV_per_atom": -3.742, "structure_is_from": "the Materials Project"}], "energy_above_that_mixture_meV_per_atom": -57}, "notes_on_the_results": {"notes": ["Through its 6 O, Zr shares corners with 6 Te. Through its 6 O, Te shares corners with 6 Zr. That count leaves out K.", "The formation energy is relative to bcc K, ω-Zr (lower in r²SCAN than its usual form), trigonal Te and O₂ molecules.", "The relaxed crystal is itself among the listed phases, one from OQMD.", "No moments survive from a start with parallel spins.", "The band gap is indirect, from Γ to X. The least direct gap lies at X."]}, "run_times": {"relaxation_and_ground_state": ["The learned potential PET-MAD, first guess at the structure, which DFT may not use (10 atoms): 9 s on 4 vCPUs (Intel Xeon).", "r²SCAN single point, 3 runs (10 atoms): from 9 s (4×4×4 k-mesh) to 13 s (4×4×4 k-mesh, spin-polarised) on 4 vCPUs (Intel Xeon), summing to 33 s.", "r²SCAN relaxation (10 atoms, 4×4×4 k-mesh, 5 steps): 10 s on 4 vCPUs (Intel Xeon).", "r²SCAN single point with band energies, 2 runs (10 atoms, 4×4×4 k-mesh): 6 s (bands at 6 k-points) and 7 s (bands at 33 k-points) on 4 vCPUs (Intel Xeon).", "r²SCAN+SOC single point with band energies (10 atoms, 4×4×4 k-mesh, bands at 6 k-points): 12 s on 4 vCPUs (Intel Xeon).", "Together these used 5.1 vCPU-minutes."]}}